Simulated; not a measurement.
{"formula": "K2MnZr2Se6", "space_group": "C2/m", "property": "effective masses", "method": {"name": "r²SCAN+rVV10 without spin–orbit coupling or phonons, as the bare bands' conductivity masses, averaged over each edge's carriers at 300 K", "program": "The DFT code and BoltzTraP2 26.3.1", "known_error": "We have no test on magnets or on bands as narrow as its holes', whose masses depend strongly on the functional, and whose real carriers often hop as small polarons."}, "notes": ["A carrier's mass is the harmonic mean over directions.", "The distance to the next band is the least at one k-point, among the states within 0.1 eV of the edge.", "The masses are averaged over magnetic domains.", "The moments are held in their order, which a real crystal may have lost at 300 K. Another order, even of nearly the same energy, can halve or double a heavy mass.", "Values are capped at 50 mₑ. A heavier mass is only rough, and the interpolation's noise can make it far too light.", "The remaining notes are on the crystal's structure and ground state.", "Without a U, the gap in r²SCAN+rVV10 of a compound with moments on an open d shell can be several times too narrow.", "r²SCAN+rVV10 can choose the wrong magnetic order, or give one to a crystal that really has none."], "caution": "Some of these results are doubtful; see the notes after them.", "structure": {"cell": {"a": 6.728, "b": 11.651, "c": 8.016, "beta": 106.03}, "sites": [["K", "4g", 0, 0.165, 0], ["Mn", "2c", 0, 0, 0.5], ["Zr", "4h", 0, 0.3329, 0.5], ["Se", "4i", 0.2745, 0, 0.3027], ["Se", "8j", 0.234, 0.1675, 0.697]], "relaxed_in": "r²SCAN+rVV10", "starting_structure": "a calculated one from the Alexandria database"}, "values": {"electron_mass_mₑ": 1.0, "electron_masses_by_direction_mₑ": {"at 3° from a": 0.71, "along b": 0.88, "at 3° from the normal to the ab plane": 2.8}, "electron_density_of_states_mass_mₑ": 2.4, "effective_density_of_conduction_states_at_300_K_per_cm3": 9.5e+19, "distance_to_the_next_conduction_band_of_its_spin_eV": 0.0, "hole_mass_mₑ": 3.1, "hole_masses_by_direction_mₑ": {"along b": 1.6, "along a": 3.0, "normal to the ab plane": "over 50"}, "hole_density_of_states_mass_mₑ": 8.3, "effective_density_of_valence_states_at_300_K_per_cm3": 6e+20, "distance_to_the_next_valence_band_of_its_spin_eV": 0.05}, "ground_state": {"method": "r²SCAN+rVV10", "program": "dft", "energy_above_hull_meV_per_atom": 0, "magnetic_order": "antiferromagnetic"}, "notes_on_the_results": {"notes": ["Holes: 1.57 mₑ along b, 3.05 along a and 62 normal to the ab plane, with a harmonic mean of 3.05. Their density-of-states mass, with all bands and valleys, is 8.33 mₑ. At the edge's own wavevector, the next band of its spin lies 0.17 eV lower. Among the states within 0.1 eV of the edge, that vertical distance falls to about 0.05 eV.", "HSE06 puts a band edge in another valley, so the masses may differ from these.", "The magnetic cell is twice as large as the crystal's primitive cell. That folds the bands, so the next band can be the same one, brought from another wavevector.", "A check of the slopes at some points suggests that the interpolation makes the holes about 8% too heavy."]}, "run_times": {"this_property": ["r²SCAN+rVV10 single point with band energies, 7 runs (22 atoms, 90 k-points, spin-polarised): from 53 s (bands at 1 k-point) to 3.3 min (bands at 320 k-points) on 16 vCPUs (Intel Xeon), summing to 15 min.", "BoltzTraP2, band interpolation and Boltzmann transport (22 atoms, 18 bands, 591 irreducible k-points): 31 s on 4 vCPUs (Intel Xeon).", "Together these used 3.9 vCPU-hours."]}}